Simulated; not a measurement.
{"title": "A matched pair for the selective deposition of Mo: Mo(CO)₆, with benzotriazole as the inhibitor, on TiN(100) and on SiO₂", "precursor": "Mo(CO)₆ [hexacarbonylmolybdenum]", "inhibitor": "benzotriazole", "co-reactant": "H₂ [hydrogen]", "series": ["Selective deposition: each precursor, after benzotriazole, on two surfaces. The first is bare TiN(100), and the second is amorphous SiO₂ with 4.1 OH per nm²", "Selective deposition: Mo(CO)₆ [hexacarbonylmolybdenum], after each inhibitor, on two surfaces. The first is bare TiN(100), and the second is amorphous SiO₂ with 4.1 OH per nm²"], "method": "Plane-wave PAW DFT, on periodic slabs. Learned potentials quenched any glass and proposed the poses and paths, and r²SCAN+rVV10 refined the lowest, so it gives the structures, bond lengths and charges. The other functionals' energies are single points on those structures, with hybrids only where the slab has a gap. A lower pose or path may exist, and only a few sorts of first reaction were searched. On a layer those were up to three sorts at what is left of the surface, and one attack on the inhibitor.", "known_errors": "Such calculations failed our test of whether they predict a measured selectivity. A kinetic rule, which we fixed beforehand, turned their energies into a call of growth on one surface, on the other, or with no selectivity. It was right for 22 of 50 published cases (44%), where always saying “no selectivity” is right for 25. Of the 25 selective cases it got 6 and had 3 backwards, and it called 9 of the other 25 selective. Where all the functionals agreed it was right for 19 of 38. On 24 further cases it got 11, as does that same guess. This tests the slabs, the energies and that rule together, and says nothing of any one energy's accuracy. The simpler comparisons of rates that are given here weren't tested themselves, and neither they nor the methods' agreement should be read as a forecast of whether or where a film grows. Each surface is one small, ideal patch, which is taken to stay as it is. A rate is that of the most reactive site that was found, however scarce, so a face with few such sites can seem as reactive as one with many. Steps, grain boundaries, dirt, later reactions, the precursor's decomposition in the gas and the growth of nuclei are left out, so a ratio of first steps' rates isn't a film's selectivity. This method's transition states missed our check against measurements: r²SCAN+rVV10 put 18 of 19, mostly of small molecules on silicon and metals, lower against the gas than experiments do, and was off by 0.38 eV on average (76% of their mean size, or 3.7 decades in a rate at 250 °C), and rev-vdW-DF2 by 0.30 eV (59%). A second check judged r²SCAN+rVV10's mean errors by pass marks that we fixed beforehand. Its measurements are mostly of small molecules, and its desorptions mostly of weakly bound ones, near 200 K. The 55 free-energy barriers to desorption from metals were 22% off, mostly too high, which passes, but is no better than guessing one value for all (rev-vdW-DF2 was 30% off, mostly too low, and misses). Without Au and Ag r²SCAN+rVV10's error is 32%, which would miss. The 31 on bare oxides and graphite were 18% off, which passes (rev-vdW-DF2 was 29% off, and misses). The 20 prefactors of desorption were 1.5 decades off, mostly too high, which only just passes, but is no better than guessing one value for all. The 16 free-energy barriers to a first reaction on metals were 26% off, mostly too low, which misses (rev-vdW-DF2 was 26% off, mostly too low, and misses). The 14 free-energy barriers to a layer's decomposition on metals were 51% off, mostly too high, which misses, and is no better than guessing one value for all (rev-vdW-DF2 was 50% off, and misses). The worst was four times too high, in a perfect layer that left its fragments no free site, and 3 more layers gave no value. The 10 chances that a precursor reacts at a collision were 4.2 decades off, too high in 8, which misses, and is no better than guessing one value for all (rev-vdW-DF2 was 4.0 decades off, too high in 8, and misses). About half of those references are our estimates from the dose that saturates a face, whereas the calculation is for its best site. The 12 chances that H₂ or CH₄ reacts at a collision with a metal were 1.6 decades off, too high in 12, which passes (rev-vdW-DF2 was 1.0 decades off, too high in 10, and passes). The 43 full layers' densities were 27% off, which misses. On metals the outcome was right for 42 of 43 molecules that react on heating, and 18 of 27 that leave whole, which misses. Another 5 of its slowest cases hadn't ended. No rate was checked for a precursor of Mo, Ru or Hf, on a native oxide, or for any precursor on a layer. The SiO₂ slab isn't in its lowest form. The values here count from the slab as it was prepared, unless they say otherwise.", "definitions": "Energies are electronic ones, in eV, with no zero-point term. A binding energy, a top and a reaction energy count from the surface and the molecule apart, and are negative where they lie lower. A reaction's top is its highest saddle, or what stands in for one, and its products may lie higher still. Its barrier is that top above the whole molecule's bound state, as it's given. No barrier was searched between that state and the gas or a path's start, so the desorption barrier is taken as the binding's size. A reaction's values are those of the site where its path was followed, and its product may lie lower at another. A table of the fastest reaction's rates takes each method's own fastest at each temperature. But on a layer each reaction's way in from the gas was followed too, and gives the top where it's the harder step. A layer's loss counts from the intact layer, with any co-reactant apart. It's that of one of the better-held molecules, so a weaker one may go sooner, and the last ones later. A method that has no value for it is given r²SCAN+rVV10's in the fates. Those and the uptakes are a freshly dosed layer's, before any co-reactant. A star marks what is bound to the surface, and ·H a molecule or ligand that has taken up a hydrogen.", "rates": {"about": "Rates are by transition-state theory, from each named method's energies on r²SCAN+rVV10's structures, with a value for each temperature. The spread is the range of the methods' logarithms. rev-vdW-DF2 and optB88-vdW are close kin, so their agreement shows little. Gases are ideal, with their translation, rigid rotation, symmetry number and spin. Calculated vibrations are r²SCAN+rVV10's harmonic ones, of the whole molecule and of the surface's light atoms that it engages. A small imaginary one counts as real, and any under 50 cm⁻¹ is raised to that. Estimated vibrations come from a rule of ours, which turns a gas's rigid motions into soft vibrations and is fitted to calculated ones, so their prefactors are only typical ones. On 919 calculated states, most of them outside that fit, it misses the free energy's thermal part by 12% on average (about 13-fold in a rate at 280 °C), and by far more with bulky ligands, so it's shifted to match a like calculated state where there is one. For a bulky precursor that is bonded or reacting on an insulator's layer, that shift instead comes from fits of ours to how tightly its structure is held, made on about 4,000 calculated states. With each face left out in turn, they miss those states' thermal part by 5% on average (about threefold in a rate at 250 °C). They're less sure in the most crowded states, and at a top that is no saddle. On a conductor's layer the same fits are used, and are less sure, since they were made on insulators. They're corrected there by half of their mean miss on the clean face, for that precursor or else for others. Every site is taken to cover 0.2 nm², to match the calculated one, to ignore its neighbours and to trap each molecule that strikes it while it's empty. Desorption follows from that by detailed balance. “At once” marks a constant over kT/h, about 10¹³ s⁻¹, where this theory fails and no spread is given. A reaction's rate is how fast an unreacted site is converted for good, if that were its only reaction. A product can fall back until its by-product leaves, or until a further step uses it up, which is assumed to take a second. Only the time that a site spends unreacted is counted, so a rate can exceed that step's. A layer's group that leaves as a molecule counts as lost only once it's in the gas. An H atom that splits off an arriving molecule on a metal is assumed not to return. The rate includes the wait for a molecule, so it can't exceed the collisions, and methods that all reach that limit may still differ on the barrier. Tunnelling, other conformers and a weakly bound molecule's free gliding are left out, so the spread isn't the whole error. These are single steps on an ideal face, and not rates of growth.", "celsius": [150, 250, 350], "pressures_Pa": {"precursor": 10, "inhibitor": 100, "co-reactant": 100}}, "surfaces": {"TiN(100)": {"is": "bare TiN(100)", "work_function_eV": {"r²SCAN+rVV10": 2.79}}, "SiO₂": {"is": "amorphous SiO₂ with 4.1 OH per nm²", "note": "This is one patch of 1.5 nm² of one glass, whose sites differ from each other and from other patches'. It has strained small rings, and hollows about 5 Å deep.", "slab's_band_edges_from_the_vacuum_eV": {"r²SCAN+rVV10": {"highest_filled": -8.15, "lowest_empty": -1.93}, "HSE06-D3(BJ)": {"highest_filled": -9.09, "lowest_empty": -1.75}}}}, "precursor_on_the_clean_surfaces": {"TiN(100)": {"whole_molecule": {"held_by": "2 bonds between its C and the face's Ti and 4 bonds between its O and the face's Ti", "shortest_distances_Å": {"its C to the face's Ti": 2.12, "its O to the face's Ti": 2.11}, "its_most_stretched_bond": "Mo–C, by 9%", "bader_charge_of_the_bound_molecule_e": -1.31, "binding_energy_eV": {"r²SCAN+rVV10": -1.66, "rev-vdW-DF2": -1.1, "optB88-vdW": -1.33, "spread": "0.56 eV (34%)"}, "vibrations": "calculated", "desorption": {"log10_prefactor_per_second_at_250_C": 19.5, "log10_rate_constant_per_second": {"r²SCAN+rVV10": [0.3, 4.0, 6.5], "rev-vdW-DF2": [7.0, 9.4, 11.0], "optB88-vdW": [4.2, 7.2, 9.1], "spread": [6.7, 5.4, 4.5]}}}, "fastest_reaction_by_r²SCAN+rVV10_at_250_C": {"equation": "Mo(CO)₆ → Mo(CO)₅* + CO* (one of its paths)", "doubts": ["Some of these results are doubtful; see the notes after them."], "sort": "scission of its Mo–CO bond", "lengths_at_its_top_Å": {"Mo–C, parting": 2.5}, "bader_charge_of_the_gas's_atoms_at_its_end_e": -1.59, "reaction_energy_eV": {"r²SCAN+rVV10": -2.49, "rev-vdW-DF2": -1.81, "optB88-vdW": -2.11, "spread": "0.68 eV (27%)"}, "vibrations": "calculated", "log10_prefactor_per_second_at_250_C": 13.7, "notes_on_the_results": {"doubts": ["Its saddle is DFT's version of a proposed path's top, and wasn't joined to the reactants and the product, so a higher one may lie on the way.", "Its reaction energy is that of a lower form of the product, to which no way was calculated."]}}, "other_reactions": [{"equation": "Mo(CO)₆ → MoC₆O₆*, with new covalent bonds", "no_result": "DFT followed it, but its top, its product or its rate was unsound, so its values are left out. As calculated it wasn't clearly faster than those that are given, though it might be."}, {"equation": "Mo(CO)₆ → Mo(CO)₅* + CO* (one of its paths)", "doubts": ["Some of these results are doubtful; see the notes after them."], "r²SCAN+rVV10": {"reaction_energy_eV": -2.49}, "notes_on_the_results": {"doubts": ["Its saddle is very loose, or another motion's.", "Its reaction energy is that of a lower form of the product, to which no way was calculated."]}}]}, "SiO₂": {"whole_molecule": {"held_by": "2 hydrogen bonds between its O and the face's H", "shortest_distances_Å": {"its O to the face's H": 1.9}, "bader_charge_of_the_bound_molecule_e": 0.0, "binding_energy_eV": {"r²SCAN+rVV10": -0.76, "rev-vdW-DF2": -0.64, "optB88-vdW": -0.95, "HSE06-D3(BJ)": -0.89, "ωB97M-V": -0.78, "spread": "0.31 eV (41%)"}, "vibrations": "calculated", "desorption": {"log10_prefactor_per_second_at_250_C": 17.6, "log10_rate_constant_per_second": {"r²SCAN+rVV10": [9.9, 11.4, 12.3], "rev-vdW-DF2": [11.3, 12.5, "at once"], "optB88-vdW": [7.5, 9.5, 10.8], "HSE06-D3(BJ)": [8.3, 10.1, 11.3], "ωB97M-V": [9.6, 11.1, 12.2], "spread": [3.8, 3.0, null]}}}, "fastest_reaction_by_r²SCAN+rVV10_at_250_C": {"equation": "Mo(CO)₆ → Mo(CO)₅* + CO", "sort": "loss of its CO to the gas", "lengths_at_its_top_Å": {"Mo–C, parting": 3.02, "Mo–O, forming": 2.88}, "reaction_energy_with_the_by_product_in_the_gas_eV": {"r²SCAN+rVV10": 0.25, "rev-vdW-DF2": 0.41, "optB88-vdW": 0.06, "HSE06-D3(BJ)": 0.16, "ωB97M-V": 0.05, "spread": "0.36 eV (144%)"}, "desorption_barrier_of_the_by_product_eV": {"r²SCAN+rVV10": 0.11, "rev-vdW-DF2": 0.09, "optB88-vdW": 0.14, "HSE06-D3(BJ)": 0.12, "ωB97M-V": 0.11, "spread": "0.05 eV (45%)"}, "vibrations": "calculated", "log10_prefactor_per_second_at_250_C": 13.3}}}, "inhibitor_on_the_clean_surfaces": {"TiN(100)": {"whole_molecule": {"held_by": "3 bonds between its N and the face's Ti", "shortest_distances_Å": {"its N to the face's Ti": 2.12}, "its_most_stretched_bond": "N–N, by 10%", "bader_charge_of_the_bound_molecule_e": -0.96, "binding_energy_eV": {"r²SCAN+rVV10": -1.65, "rev-vdW-DF2": -1.3, "optB88-vdW": -1.53, "spread": "0.35 eV (21%)"}, "vibrations": "calculated", "desorption": {"log10_prefactor_per_second_at_250_C": 18.2, "log10_rate_constant_per_second": {"r²SCAN+rVV10": [-0.8, 2.8, 5.3], "rev-vdW-DF2": [3.3, 6.2, 8.1], "optB88-vdW": [0.6, 4.0, 6.2], "spread": [4.1, 3.4, 2.8]}}}, "fastest_reaction_by_r²SCAN+rVV10_at_250_C": {"equation": "benzotriazole → C₆H₄N₃* + H*, by N–H scission, with the H going to the face's N", "doubts": ["Some of these results are doubtful; see the notes after them."], "sort": "scission of its N–H bond at the face's N", "lengths_at_its_top_Å": {"N–H, parting": 1.27, "H–N, forming": 1.37}, "bader_charge_of_the_gas's_atoms_at_its_end_e": -0.43, "reaction_energy_eV": {"r²SCAN+rVV10": -1.62, "rev-vdW-DF2": -1.34, "optB88-vdW": -1.52, "spread": "0.28 eV (17%)"}, "vibrations": "calculated and estimated", "log10_prefactor_per_second_at_250_C": 13.2, "notes_on_the_results": {"doubts": ["By r²SCAN+rVV10 at 250 °C its H could return within a second, so its rate holds only if that H is carried off."]}}, "other_reactions": [{"equation": "benzotriazole → C₆H₅N₃*, with its ring open", "r²SCAN+rVV10": {"reaction_energy_eV": -2.18}}]}, "SiO₂": {"whole_molecule": {"held_by": "2 hydrogen bonds between its N and the face's H", "shortest_distances_Å": {"its N to the face's H": 1.7}, "bader_charge_of_the_bound_molecule_e": 0.1, "binding_energy_eV": {"r²SCAN+rVV10": -1.44, "rev-vdW-DF2": -1.39, "optB88-vdW": -1.66, "HSE06-D3(BJ)": -1.55, "ωB97M-V": -1.43, "spread": "0.27 eV (19%)"}, "vibrations": "calculated", "desorption": {"log10_prefactor_per_second_at_250_C": 18.7, "log10_rate_constant_per_second": {"r²SCAN+rVV10": [2.7, 5.8, 7.9], "rev-vdW-DF2": [3.4, 6.4, 8.3], "optB88-vdW": [0.2, 3.7, 6.1], "HSE06-D3(BJ)": [1.4, 4.8, 7.0], "ωB97M-V": [2.9, 5.9, 8.0], "spread": [3.2, 2.7, 2.2]}}}, "fastest_reaction_by_r²SCAN+rVV10_at_250_C": {"equation": "OH* + benzotriazole → C₆H₄N₃* + H₂O", "sort": "condensation of its N–H with the face's O–H group", "lengths_at_its_top_Å": {"N–H, parting": 1.22, "Si–O, parting": 1.82, "H–O, forming": 1.28, "Si–N, forming": 1.91}, "reaction_energy_with_the_by_product_in_the_gas_eV": {"r²SCAN+rVV10": 0.19, "rev-vdW-DF2": 0.13, "optB88-vdW": -0.02, "HSE06-D3(BJ)": 0.1, "ωB97M-V": 0.19, "spread": "0.21 eV (111%)"}, "desorption_barrier_of_the_by_product_eV": {"r²SCAN+rVV10": 0.6, "rev-vdW-DF2": 0.55, "optB88-vdW": 0.6, "HSE06-D3(BJ)": 0.57, "ωB97M-V": 0.56, "spread": "0.05 eV (8%)"}, "vibrations": "calculated", "log10_prefactor_per_second_at_250_C": 12.7}, "other_reactions": [{"equation": "benzotriazole → C₆H₄N₃* + H*, by N–H scission, opening one of the face's Si–O bonds", "r²SCAN+rVV10": {"reaction_energy_eV": -0.47}, "notes_on_the_results": {"doubts": ["At 250 °C its product mostly falls back."]}}]}}, "inhibitor_layers": {"TiN(100)": {"form": "a layer of C₆H₄N₃ from benzotriazole, held by N–Ti bonds (benzotriazole → C₆H₄N₃* + ½ H₂)", "doubts": ["Some of these results are doubtful; see the notes after them."], "molecules_in_the_cell": 9, "molecules_per_nm2": 5.0, "height_Å": 7.1, "bonds_to_the_face": {"N–Ti": {"for_each_molecule": 2.0, "mean_Å": 2.17}}, "share_of_the_face_hidden_from_above": 1.0, "widest_opening_from_above_Å": 0.3, "widest_opening_with_one_missing_Å": 1.3, "energy_of_adding_the_first_eV": {"r²SCAN+rVV10": -2.14, "rev-vdW-DF2": -1.88, "optB88-vdW": -2.05, "spread": "0.26 eV (12%)"}, "notes_on_the_results": {"doubts": ["The program warned of the cell with 1 molecule (density in vacuum).", "The program warned of the cell with 2 molecules (density in vacuum).", "The program warned of the cell with 3 molecules (density in vacuum).", "The program warned of the cell with 4 molecules (density in vacuum).", "The program warned of the cell with 5 molecules (density in vacuum).", "The program warned of the cell with 6 molecules (density in vacuum).", "The program warned of the cell with 7 molecules (density in vacuum).", "The program warned of the cell with 8 molecules (density in vacuum).", "The program warned of the cell with 9 molecules (density in vacuum).", "The program warned of the cell with 10 molecules (density in vacuum).", "The program warned of the layer with a hole (density in vacuum)."]}}, "SiO₂": {"form": "a layer of C₆H₄N₃ from benzotriazole, held by N–Si bonds, in place of some of the face's OH (benzotriazole + OH* → C₆H₄N₃* + H₂O)", "molecules_in_the_cell": 3, "molecules_per_nm2": 2.1, "height_Å": 3.6, "bonds_to_the_face": {"N–Si": {"for_each_molecule": 1.0, "mean_Å": 1.79}}, "hydrogen_bonds": {"the face's O–H to its N": {"for_each_molecule": 1.0, "mean_Å": 1.79}}, "share_of_the_face_hidden_from_above": 0.64, "widest_opening_from_above_Å": 4.7, "widest_opening_with_one_missing_Å": 5.4, "face's_protons_left_in_the_cell": {"O–H": 3}, "energy_of_adding_the_first_eV": {"r²SCAN+rVV10": 0.12, "rev-vdW-DF2": 0.11, "optB88-vdW": -0.05, "HSE06-D3(BJ)": 0.04, "ωB97M-V": 0.16, "spread": "0.21 eV (175%)"}, "loss_by_heat": {"equation": "C₆H₄N₃* + H* → benzotriazole", "doubts": ["Some of these results are doubtful; see the notes after them."], "note": "In r²SCAN+rVV10 its top is crossed far faster than this, and the rate is set by the escape of what leaves.", "reaction_energy_with_the_by_product_adsorbed_eV": {"r²SCAN+rVV10": 1.84, "rev-vdW-DF2": 1.77, "optB88-vdW": 1.77, "HSE06-D3(BJ)": 1.94, "ωB97M-V": 1.64, "spread": "0.30 eV (16%)"}, "reaction_energy_with_the_by_product_in_the_gas_eV": {"r²SCAN+rVV10": 2.76, "rev-vdW-DF2": 2.63, "optB88-vdW": 2.88, "HSE06-D3(BJ)": 2.94, "ωB97M-V": 2.63, "spread": "0.31 eV (11%)"}, "vibrations": "calculated", "log10_rate_per_molecule_per_second": {"r²SCAN+rVV10": [-13.6, -7.5, -3.4], "rev-vdW-DF2": [-12.1, -6.3, -2.4], "optB88-vdW": [-15.0, -8.6, -4.4], "HSE06-D3(BJ)": [-15.7, -9.3, -4.9], "ωB97M-V": [-12.1, -6.3, -2.4], "spread": [3.6, 3.0, 2.5]}, "notes_on_the_results": {"doubts": ["One of its bonds parts where no saddle was located, so its saddle is that of another stage.", "The layer is crowded, in that its weakest molecule gains 0.4 eV less than a lone one in r²SCAN+rVV10. Any one molecule's loss can relieve that, so a fast loss may only thin the layer."]}}, "loss_by_H₂": {"equation": "C₆H₄N₃* + H₂ → benzotriazole + H*", "doubts": ["Some of these results are doubtful; see the notes after them."], "reaction_energy_with_the_by_product_in_the_gas_eV": {"r²SCAN+rVV10": 1.02, "rev-vdW-DF2": 0.92, "optB88-vdW": 1.16, "HSE06-D3(BJ)": 0.94, "ωB97M-V": 0.97, "spread": "0.24 eV (24%)"}, "vibrations": "calculated", "log10_rate_per_molecule_per_second": {"r²SCAN+rVV10": [-15.0, -11.5, -9.1], "rev-vdW-DF2": [-15.2, -11.7, -9.3], "optB88-vdW": [-16.1, -12.4, -9.8], "HSE06-D3(BJ)": [-14.9, -11.4, -9.0], "ωB97M-V": [-16.9, -13.1, -10.4], "spread": [2.0, 1.7, 1.4]}, "notes_on_the_results": {"doubts": ["The layer is crowded, in that its weakest molecule gains 0.4 eV less than a lone one in r²SCAN+rVV10. Any one molecule's loss can relieve that, so a fast loss may only thin the layer."]}}, "notes_on_the_results": {"doubts": ["At 200 °C, with the inhibitor at 100 Pa and what it gives off at 0.1 Pa, this layer's free energy is about 0.7 eV a cell above that of the clean face, by r²SCAN+rVV10 and a lone molecule's thermal terms. So it would fill only with more of the inhibitor, or less of that gas."]}}}, "precursor_on_a_full_layer": {"TiN(100)": {"cell": "1.78 nm², with 277 atoms in the slab and its layer, 2×2 k-points and a cutoff of 540 eV", "not_searched": ["The clean face's reaction Mo(CO)₆ → MoC₆O₆*, with new covalent bonds wasn't searched here."], "whole_molecule": {"held_by": "no bond or hydrogen bond, going by distances", "shortest_distances_Å": {"its O to an inhibitor's H": 2.61}, "height_of_its_Mo_above_the_undisturbed_layer's_highest_heavy_atom_Å": 3.8, "bader_charge_of_the_bound_molecule_e": -0.02, "binding_energy_eV": {"r²SCAN+rVV10": -0.39, "rev-vdW-DF2": -0.32, "optB88-vdW": -0.5, "spread": "0.18 eV (46%)"}, "vibrations": "estimated", "desorption": {"log10_rate_constant_per_second": {"r²SCAN+rVV10": ["at once", "at once", "at once"], "rev-vdW-DF2": ["at once", "at once", "at once"], "optB88-vdW": [11.7, 12.7, "at once"]}}}}, "SiO₂": {"note": "These take the layer as given, though r²SCAN+rVV10 doesn't show it to stay at 150 °C.", "whole_molecule": {"held_by": "no bond or hydrogen bond, going by distances", "shortest_distances_Å": {"its O to an inhibitor's H": 2.48}, "height_of_its_Mo_above_the_undisturbed_layer's_highest_heavy_atom_Å": -0.2, "bader_charge_of_the_bound_molecule_e": -0.03, "binding_energy_eV": {"r²SCAN+rVV10": -0.69, "rev-vdW-DF2": -0.58, "optB88-vdW": -0.93, "HSE06-D3(BJ)": -0.78, "ωB97M-V": -0.78, "spread": "0.35 eV (51%)"}, "vibrations": "estimated", "desorption": {"log10_prefactor_per_second_at_250_C": 16.4, "log10_rate_constant_per_second": {"r²SCAN+rVV10": [9.5, 10.9, 11.7], "rev-vdW-DF2": [10.8, 11.9, 12.6], "optB88-vdW": [6.6, 8.5, 9.8], "HSE06-D3(BJ)": [8.5, 10.0, 11.1], "ωB97M-V": [8.5, 10.0, 11.0], "spread": [4.2, 3.4, 2.8]}}}, "fastest_reaction_by_r²SCAN+rVV10_at_250_C": {"equation": "Mo(CO)₆ → Mo(CO)₅* + CO", "sort": "loss of its CO to the gas", "lengths_at_its_top_Å": {"Mo–C, parting": 2.88, "Mo–O, forming": 2.74}, "reaction_energy_with_the_by_product_in_the_gas_eV": {"r²SCAN+rVV10": 0.5, "rev-vdW-DF2": 0.68, "optB88-vdW": 0.37, "HSE06-D3(BJ)": 0.49, "ωB97M-V": 0.31, "spread": "0.37 eV (74%)"}, "desorption_barrier_of_the_by_product_eV": {"r²SCAN+rVV10": 0.23, "rev-vdW-DF2": 0.2, "optB88-vdW": 0.29, "HSE06-D3(BJ)": 0.24, "ωB97M-V": 0.23, "spread": "0.09 eV (39%)"}, "vibrations": "calculated and estimated", "log10_prefactor_per_second_at_250_C": 12.2}, "other_reactions": [{"equation": "[C₆H₄N₃]* + Mo(CO)₆ → [C₆H₄N₃]Mo(CO)₅* + CO, where the inhibitor's group is in square brackets", "doubts": ["Some of these results are doubtful; see the notes after them."], "r²SCAN+rVV10": {"reaction_energy_with_the_by_product_in_the_gas_eV": 0.1}, "notes_on_the_results": {"doubts": ["Its saddle wasn't followed down to the reactants and the products."]}}]}}, "precursor_on_a_layer_with_one_molecule_missing": {"TiN(100)": {"cell": "1.78 nm², with 264 atoms in the slab and its layer, 2×2 k-points and a cutoff of 540 eV", "not_searched": ["The clean face's reaction Mo(CO)₆ → MoC₆O₆*, with new covalent bonds wasn't searched here."], "whole_molecule": {"held_by": "no bond or hydrogen bond, going by distances", "shortest_distances_Å": {"its O to an inhibitor's H": 2.44}, "height_of_its_Mo_above_the_undisturbed_layer's_highest_heavy_atom_Å": 3.5, "bader_charge_of_the_bound_molecule_e": -0.02, "binding_energy_eV": {"r²SCAN+rVV10": -0.39, "rev-vdW-DF2": -0.31, "optB88-vdW": -0.5, "spread": "0.19 eV (49%)"}, "vibrations": "estimated", "desorption": {"log10_rate_constant_per_second": {"r²SCAN+rVV10": ["at once", "at once", "at once"], "rev-vdW-DF2": ["at once", "at once", "at once"], "optB88-vdW": [11.8, 12.7, "at once"]}}}, "fastest_reaction_by_r²SCAN+rVV10_at_250_C": {"equation": "Mo(CO)₆ → Mo(CO)₅* + CO*", "doubts": ["Its way in between the inhibitors wasn't followed all the way from the gas, and may have a higher point."], "sort": "scission of its Mo–CO bond", "lengths_at_its_top_Å": {"Mo–C, parting": 3.83}, "reaction_energy_eV": {"r²SCAN+rVV10": 1.34, "rev-vdW-DF2": 1.88, "optB88-vdW": 1.46, "spread": "0.54 eV (40%)"}, "vibrations": "estimated", "log10_prefactor_per_second_at_250_C": 8.9}}, "SiO₂": {"note": "These take the layer as given, though r²SCAN+rVV10 doesn't show it to stay at 150 °C.", "doubts": ["Some of these results are doubtful; see the notes after them."], "whole_molecule": {"held_by": "no bond or hydrogen bond, going by distances", "shortest_distances_Å": {"its O to the face's O": 2.84}, "height_of_its_Mo_above_the_undisturbed_layer's_highest_heavy_atom_Å": 0.6, "bader_charge_of_the_bound_molecule_e": -0.02, "binding_energy_eV": {"r²SCAN+rVV10": -0.58, "rev-vdW-DF2": -0.5, "optB88-vdW": -0.77, "HSE06-D3(BJ)": -0.66, "ωB97M-V": -0.63, "spread": "0.27 eV (47%)"}, "vibrations": "estimated", "desorption": {"log10_prefactor_per_second_at_250_C": 16.4, "log10_rate_constant_per_second": {"r²SCAN+rVV10": [10.8, 11.9, 12.6], "rev-vdW-DF2": [11.8, 12.7, "at once"], "optB88-vdW": [8.6, 10.1, 11.1], "HSE06-D3(BJ)": [9.8, 11.1, 12.0], "ωB97M-V": [10.2, 11.4, 12.2], "spread": [3.2, 2.6, null]}}}, "fastest_reaction_by_r²SCAN+rVV10_at_250_C": {"equation": "Mo(CO)₆ → Mo(CO)₅* + CO", "sort": "loss of its CO to the gas", "lengths_at_its_top_Å": {"Mo–C, parting": 2.84, "Mo–O, forming": 2.72}, "reaction_energy_with_the_by_product_in_the_gas_eV": {"r²SCAN+rVV10": 0.39, "rev-vdW-DF2": 0.52, "optB88-vdW": 0.26, "HSE06-D3(BJ)": 0.37, "ωB97M-V": 0.24, "spread": "0.28 eV (72%)"}, "desorption_barrier_of_the_by_product_eV": {"r²SCAN+rVV10": 0.27, "rev-vdW-DF2": 0.25, "optB88-vdW": 0.37, "HSE06-D3(BJ)": 0.29, "ωB97M-V": 0.3, "spread": "0.12 eV (44%)"}, "vibrations": "calculated and estimated", "log10_prefactor_per_second_at_250_C": 12.9, "notes_on_the_results": {"doubts": ["The search met a form of the layer that lies 0.20 eV below the one that it was given, and its energies count from that."]}}, "notes_on_the_results": {"doubts": ["The search met a form of the layer that lies 0.20 eV below the one that it was given, and its energies count from that.", "D3's coefficients for Mo switch near these structures, by a step of about 0.08 eV for each such atom, so HSE06-D3(BJ)'s values are less sure."]}}}, "comparison": {"about": "These are calculated steps on ideal slabs, and no forecast of whether or where a film grows, even where the methods agree. A rule that we built on such steps called 22 of 50 published cases of selective deposition rightly (44%), where always saying “no selectivity” gets 25. What follows comes from the same states as the rates above. The precursor's uptake is how often an empty site gains it for at least a second. Where the bound molecule stays that long, every collision is assumed to count, less any that a calculated saddle before that state turns back. Otherwise it's the collisions times the chance of its likeliest reaction that leaves its central atom there. It has a range where a product can fall back or carry that atom off, or where the whole molecule, if it ignored its neighbours, would fill most sites but leaves within a second, as the further step that uses that state up takes a second or no time. Where r²SCAN+rVV10 has a by-product leave within that second, its calculated exit is the further step, and gives no range. By our own criterion the inhibitor stays where a lone molecule takes the layer's form within 100 s at 100 Pa, and then can't return to the gas within a second. A form that loses an H to a metal, or an acidic one to a bare metallic nitride's N or a metal's adsorbed O (whose hop to the metal is assumed), stays instead unless it's over 0.2 eV uphill in free energy, with that H adsorbed or gone as H₂ at 0.1 Pa, and always where we lack the H's energy. The layer is then taken to be complete, unless heat removes one of its molecules, or takes one over the top of a scission on a metal (other than a β hydrogen's), within a second, which may only thin it, and the precursor then has no rate. Nor has it where a form that wouldn't last crosses such a top, or loses one of two fragments other than H, sooner than it returns to the gas. Otherwise, where no form stays the surface is taken to be clean, though a few molecules may still break there, and where only another form does, whose layer wasn't calculated, the precursor has no rate. A layer is full by our own cut-off on what a further molecule gains, and a missing molecule's site is as it was before the inhibitor came. Further bonds, cross-links and reactions of a molecule's leftover ligands are left out, and only a few sorts of loss were searched. A form that has given off a by-product is assumed not to return, though on a hydroxylated oxide it might, by taking a neighbouring OH's proton.", "the_inhibitor's_fate": {"TiN(100)": {"note": "These leave out its decomposition, which has no calculated rate.", "r²SCAN+rVV10": ["stays unless it decomposes", "stays unless it decomposes", "stays unless it decomposes"], "rev-vdW-DF2": ["stays unless it decomposes", "stays unless it decomposes", "stays but may not fill its layer"], "optB88-vdW": ["stays unless it decomposes", "stays unless it decomposes", "stays unless it decomposes"]}, "SiO₂": {"r²SCAN+rVV10": ["reacts too slowly to stay", "stays only if its by-product can't return", "stays only if its by-product can't return"], "rev-vdW-DF2": ["stays only if its by-product can't return", "stays only if its by-product can't return", "stays only if its by-product can't return"], "optB88-vdW": ["reacts too slowly to stay", "stays but may not fill its layer", "stays but may not fill its layer"], "HSE06-D3(BJ)": ["reacts too slowly to stay", "stays but may not fill its layer", "stays but may not fill its layer"], "ωB97M-V": ["reacts too slowly to stay", "stays only if its by-product can't return", "stays only if its by-product can't return"]}}, "log10_of_the_precursor's_uptake_on_TiN(100)_over_that_on_SiO₂": {"without the inhibitor": {"r²SCAN+rVV10": [9.9, 8.8, 7.8], "rev-vdW-DF2": [11.5, "7.5 to 9.5", "3.9 to 7.8"], "optB88-vdW": [7.1, 6.4, "3.2 to 6.1"], "spread": [4.4, 3.1, 4.6]}}, "at_250_C": {"the inhibitor": "By r²SCAN+rVV10, on TiN(100) the inhibitor stays unless it decomposes, and on SiO₂ it stays only if its by-product can't return. On TiN(100) the layer's form lasts only if the H that it loses is carried off. On TiN(100) no rate is given for the layer's loss by heat or H₂. On SiO₂ the full layer's free energy is about 0.7 eV a cell above that of the clean face, with its by-product at 0.1 Pa, so it may not fill.", "without the inhibitor": "By r²SCAN+rVV10, on TiN(100) the precursor is taken up by reacting (Mo(CO)₆ → Mo(CO)₅* + CO* (one of its paths)), at about 10^4 s⁻¹. On TiN(100) part of that reaction's way has no calculated top, so the rate may be too high. On SiO₂ the precursor is taken up by reacting (Mo(CO)₆ → Mo(CO)₅* + CO), at about 10^-5 s⁻¹. Its calculated uptake is at least tenfold faster on TiN(100) by all 3 methods."}}, "run_times": {"about": "Measured hours of all the calculations that this pair draws on, most of which other records share. A card is a GPU.", "programs": ["dft", "dft", "PET-MAD-S 1.6.0", "simple-dftd3 1.7"], "r²SCAN+rVV10": {"core_hours": 2457.33}, "rev-vdW-DF2": {"core_hours": 144.96}, "optB88-vdW": {"core_hours": 208.55}, "HSE06-D3(BJ)": {"core_hours": 0.54, "card_hours": 0.21}, "ωB97M-V": {"core_hours": 1.74, "card_hours": 0.5}, "searches, and other runs": {"core_hours": 800.1, "card_hours": 0.32}}}